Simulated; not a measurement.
{"subject": "A step of wet etching: the Ti–O bond of Ti(OSiH₃)₂(OH)–OSiH₃, attacked in water by HF with H₃O⁺, with 3 further water molecules", "context": "The cluster is a free molecule that stands for one site of a silicate of Ti, with no lattice to hold it. A metal starts with at most four neighbours here, fewer than it has in many solids, and so may react far more easily than its film. Its levels include its uptake of water, which is taken to be fast, so they aren't like for like with a nonmetal's. It can take up only the case's own few waters, which it shares with any second metal, so it may still have too few. The etchant is met in acidified HF. Clusters and etchants are crossed systematically, so this needn't be a workable etch, and one step's rate isn't a film's etch rate.", "cluster_smiles": "[OH][Ti:1]([O][SiH3])([O][SiH3])[O:2][SiH3]", "etchant_smiles": "[FH:3].[OH3+]", "numbered_atoms": "1 is the centre, 2 leaves it, and 3 or an atom like it attacks. Protons on N, O, S and halogens are free to move, so the names are of the starting forms.", "total_charge": 1, "method": {"search": "A learned potential (OrbMol-v2), with a correction for the solvent that we fitted to DFT, searched at random for the complexes, intermediates and saddles, with protons passing directly or by way of the other molecules. It kept only paths on which the named etchant breaks the named bond, though a water may bind the centre too, and which leave the cluster's other bonds whole. So an attack by another of the molecules, on another bond or on a capping group may be faster. It also left out structures with a further bridge to a metal, which can be much lower. Most of that search ran on a quicker network that we taught to copy the potential, which then refined the lowest. A second search tried more of the waters on each metal, and other ways of sharing them and their protons, at the minima and saddles of the likelier paths, and a third did so again at those that then seemed to decide the barrier. DFT converged those that seemed clearly lower, and ωB97M-V chose among them. B3LYP-D4 binds each of a metal's ligands about 10 kJ/mol more weakly than ωB97M-V. That, and its liking for H₃O⁺, were then allowed for in choosing those forms, the paths and the side wells. All structures are closed shells, so no path by way of radicals, or of the solid's own electrons and holes, was searched.", "structures_and_vibrations": "B3LYP-D4 in PySCF, in a C-PCM continuum of water with SMD's radii (but at least 2 Å for metals), then converged the lowest candidates, followed each saddle downhill to both its ends by relaxations in short steps, and gave the vibrations, by differences of its forces. Its basis is def2-SVP on H to F, and def2-TZVP on heavier atoms without the main groups' f functions, with diffuse functions on N, chalcogens and halogens. Every structure, vibration and energy here is from DFT or beyond. ", "energies": "Final energies are single points by PySCF, in the def2-TZVPD basis with density fitting, in SMD's continuum of water at 25 °C, with SMD18's radii for Br and I and at least 2 Å for each metal. Elements past Kr have def2's scalar-relativistic core potentials, and there is no other relativity, no spin–orbit coupling and no counterpoise correction. The second continuum is C-PCM, with 1.2 times the van der Waals radii (1.32 Å for H, and at least 2.4 Å for metals) and no surface tensions. The values in a vacuum are on the same structures. There most ions with two or more negative charges don't bind their last electrons, which only the basis holds in. CCSD(T) is a composite estimate of its basis limit in a vacuum, with ωB97M-V's solvation energy added: Hartree–Fock in quadruple zeta, MP2's correlation extrapolated from triple and quadruple zeta (both by PySCF), and Psi4's DLPNO-CCSD(T) less its local MP2 in triple zeta, with its normal cut-offs, but for a tight one on pairs and looser ones on triples. The bases are jun-cc-pV(n+d)Z for H, B to F and Al to Cl, cc-pwCVnZ for the d block, and aug-cc-pwCVnZ less its highest diffuse shell for the heavier p block, with core potentials from Cu on. The d block's outer cores and the heavier p block's d shells are correlated, and other cores are frozen. On 14 small reactions of ours, the local approximation was 0.014 eV (0.6% of their mean size) from canonical CCSD(T) on average, and at most 0.04 eV (3%), and bound every complex a little too weakly.", "charges_and_bond_orders": "Charges, Wiberg's bond orders (both in intrinsic atomic orbitals) and frontier levels are ωB97M-V's in SMD. Atoms are numbered by their lines in that point's own structure, and angles are in degrees.", "free_energies": "A free energy adds to each method's energy the zero-point and thermal terms of a rigid rotor and harmonic oscillator, with Grimme's free-rotor entropy for soft modes, at 1 mol/L. Each state is the lowest arrangement that was found for it, with no symmetry number or entropy of conformers, so values are for one bond. Changes of conformer and of hydrogen bonds, the moves of protons away from an intermediate's centre or within the reactants' and products' complexes, and a metal's uptake of water are all taken to be fast.", "barriers_and_rates": "The barrier is the largest rise in free energy along the path, from the separate reactants, their complex, or any intermediate that is reached before that rise's top. B3LYP-D4, with estimated thermal terms, judges which minima off the path are so reached. But where such a minimum seemed deep enough to raise the barrier, and its way in lay within about 30 kJ/mol of that top, ωB97M-V at 25 °C settles it for all methods. Every method's barrier is along the path that is lowest by ωB97M-V, which needn't be its own lowest. Rates are Eyring's, with no tunnelling or recrossing. The continuum is that of pure water at 25 °C at every temperature, which is a rough stand-in for a hot or concentrated bath, and its own entropy is counted in the energy. Bringing molecules together costs a gas's entropy here, so a barrier from the separate reactants probably grows too fast with temperature, by roughly 15 kJ/mol in 100 K, and these rates give no reliable activation energy."}, "known_errors": "These calculations missed their check against measurements, in every method. On 31 measured rates of molecules in water, ωB97M-V's barriers are 13 kJ/mol (17%) off on average, which is over a hundredfold in rate. It orders 49 of 53 clearly different pairs of molecules' rates rightly, but its differences are about as far off as the measured ones are large. Against 19 etch rates of Si, Ge and their compounds, each taken as one site's barrier, it's 27 kJ/mol (30%) off, and orders only 16 of 21 clear pairs rightly, so it doesn't predict selectivities. Its 22 activation energies are 30 kJ/mol (51%) too low on average. No molecule tested an oxidation, fluoride's attack on Si, or any bond of Si or Ge but Si–O, and nothing tested HfO₂, ZrO₂, a low-k film or any III–V compound but AlN. For metals, ωB97M-V's barriers are 15 kJ/mol (29%) too low on average for eight exchanges on dissolved Al and Ga. Against nine etch rates of metals' oxides they are 44 (54%) too low, and order only 8 of 14 clear pairs rightly. In our own tests, three new searches in place of the one, with an earlier and less thorough way of following them up, moved 102 barriers by 4 kJ/mol (6%) on average, 13 of them by over 10, and by at most 26. Converging and vibrating the structures again in a triple-zeta basis on every atom moved 21 smaller cases' barriers by 1.2 kJ/mol (1.4%) on average, and by at most 4. The forces leave out the grid's response. Adding it, on a finer grid, moved 34 structures' free energies by 0.3 kJ/mol on average (0.4% of a typical barrier), and by at most 3.", "separate_reactants": {"about": "The zero of every level is the cluster alone at 1 mol/L, and the etchant together with its waters at 1 mol/L, each in the continuum. That leaves out the coming together of HF and H₃O⁺ from a dilute bath, whose free energy is +21 kJ/mol by ωB97M-V at 1 mol/L, from three waters round each. Its metal has taken up no more water there, so the other levels include any that it then binds.", "cluster": {"centre": "Ti2", "centre's_charge": 1.52, "centre's_neighbours": [{"atoms": "Ti2–O7", "group": "O(Si), which leaves", "length_ang": 1.807, "bond_order": 0.95, "charge": -0.88, "hydrogen_bonds_accepted": 0}, {"atoms": "Ti2–O1", "group": "OH", "length_ang": 1.821, "bond_order": 0.98, "charge": -0.79, "hydrogen_bonds_accepted": 0, "angle_from_the_leaving_atom": 108}, {"atoms": "Ti2–O3", "group": "O(Si)", "length_ang": 1.801, "bond_order": 0.95, "charge": -0.88, "hydrogen_bonds_accepted": 0, "angle_from_the_leaving_atom": 110}, {"atoms": "Ti2–O5", "group": "O(Si)", "length_ang": 1.805, "bond_order": 0.94, "charge": -0.88, "hydrogen_bonds_accepted": 0, "angle_from_the_leaving_atom": 110}], "highest_filled_eV": -10.796, "lowest_empty_eV": 0.553, "imaginary_modes_counted_as_real_per_cm": ["7i"]}, "etchant_with_its_waters": {"molecules": "HF + H₃O⁺ + 3 H₂O", "highest_filled_eV": -12.274, "imaginary_modes_counted_as_real_per_cm": ["30i"]}}, "mechanism": "binding first: the metal takes a new group, beside its waters or in place of one, and the bond breaks afterwards", "lowest_path_found": [{"point": "the reactants' complex", "molecules": "Si₃TiH₁₅O₆⁺ + HF + 2 H₂O", "free_energy_at_25_C_kJ_per_mol": {"ωB97M-V": -14.5, "PBE0-D3(BJ)": 2.4, "r²SCAN-D4": -4.2, "LC-ωPBE-D3(BJ)": -4.7, "ωB97M-V in C-PCM": -14.4}, "energy_without_thermal_terms_by_ωB97M-V_kJ_per_mol": -100.1, "centre": "Ti2", "centre's_charge": 1.48, "centre's_neighbours": [{"atoms": "Ti2–O7", "group": "O(Si), which leaves", "length_ang": 1.817, "bond_order": 0.98, "charge": -0.84, "hydrogen_bonds_accepted": 0}, {"atoms": "Ti2–O3", "group": "O(Si)", "length_ang": 1.818, "bond_order": 0.95, "charge": -0.85, "hydrogen_bonds_accepted": 0, "angle_from_the_leaving_atom": 102}, {"atoms": "Ti2–O5", "group": "O(Si)", "length_ang": 1.816, "bond_order": 0.98, "charge": -0.84, "hydrogen_bonds_accepted": 0, "angle_from_the_leaving_atom": 101}, {"atoms": "Ti2–O10", "group": "OH₂", "length_ang": 2.177, "bond_order": 0.29, "charge": -0.71, "hydrogen_bonds_accepted": 0, "angle_from_the_leaving_atom": 88}, {"atoms": "Ti2–O11", "group": "OH₂", "length_ang": 2.132, "bond_order": 0.33, "charge": -0.7, "hydrogen_bonds_accepted": 0, "angle_from_the_leaving_atom": 88}, {"atoms": "Ti2–O12", "group": "OH₂", "length_ang": 2.188, "bond_order": 0.29, "charge": -0.71, "hydrogen_bonds_accepted": 0, "angle_from_the_leaving_atom": 165}]}, {"point": "saddle 1", "what": "Between the two ends of its descents, Ti2–F9 forms and H28 moves from F9 to O11.", "unstable_mode_per_cm": "183i", "that_mode_mostly_changes": ["Ti2–F9"], "free_energy_at_25_C_kJ_per_mol": {"ωB97M-V": 6.5, "PBE0-D3(BJ)": 22.8, "r²SCAN-D4": 13.6, "LC-ωPBE-D3(BJ)": 16.7, "ωB97M-V in C-PCM": 6.6}, "energy_without_thermal_terms_by_ωB97M-V_kJ_per_mol": -73.4, "centre": "Ti2", "centre's_charge": 1.48, "centre's_neighbours": [{"atoms": "Ti2–O7", "group": "O(Si), which leaves", "length_ang": 1.818, "bond_order": 0.96, "charge": -0.85, "hydrogen_bonds_accepted": 0}, {"atoms": "Ti2–O1", "group": "OH₂", "length_ang": 2.06, "bond_order": 0.42, "charge": -0.71, "hydrogen_bonds_accepted": 0, "angle_from_the_leaving_atom": 152}, {"atoms": "Ti2–O3", "group": "O(Si)", "length_ang": 1.794, "bond_order": 1.04, "charge": -0.82, "hydrogen_bonds_accepted": 0, "angle_from_the_leaving_atom": 104}, {"atoms": "Ti2–O5", "group": "O(Si)", "length_ang": 1.806, "bond_order": 1.0, "charge": -0.84, "hydrogen_bonds_accepted": 0, "angle_from_the_leaving_atom": 100}, {"atoms": "Ti2–F9", "group": "FH", "length_ang": 2.519, "bond_order": 0.12, "charge": -0.53, "hydrogen_bonds_accepted": 0, "angle_from_the_leaving_atom": 78}, {"atoms": "Ti2–O12", "group": "OH₂", "length_ang": 2.2, "bond_order": 0.29, "charge": -0.7, "hydrogen_bonds_accepted": 0, "angle_from_the_leaving_atom": 85}], "other_changing_bonds": [{"atoms": "F9–H28", "length_ang": 1.023, "bond_order": 0.54}, {"atoms": "O11–H28", "length_ang": 1.389, "bond_order": 0.27}]}, {"point": "intermediate 1", "what": "an intermediate with the bond whole, and a new group other than water on the metal", "molecules": "Si₃TiH₁₃O₅F + H₃O⁺ + 2 H₂O", "free_energy_at_25_C_kJ_per_mol": {"ωB97M-V": -24.3, "PBE0-D3(BJ)": -8.3, "r²SCAN-D4": -18.8, "LC-ωPBE-D3(BJ)": -17.9, "ωB97M-V in C-PCM": -16.0}, "energy_without_thermal_terms_by_ωB97M-V_kJ_per_mol": -118.3, "centre": "Ti2", "centre's_charge": 1.51, "centre's_neighbours": [{"atoms": "Ti2–O7", "group": "O(Si), which leaves", "length_ang": 1.971, "bond_order": 0.56, "charge": -0.93, "hydrogen_bonds_accepted": 1}, {"atoms": "Ti2–O1", "group": "OH₂", "length_ang": 2.179, "bond_order": 0.29, "charge": -0.71, "hydrogen_bonds_accepted": 0, "angle_from_the_leaving_atom": 87}, {"atoms": "Ti2–O3", "group": "O(Si)", "length_ang": 1.815, "bond_order": 0.98, "charge": -0.84, "hydrogen_bonds_accepted": 0, "angle_from_the_leaving_atom": 95}, {"atoms": "Ti2–O5", "group": "O(Si)", "length_ang": 1.818, "bond_order": 0.96, "charge": -0.84, "hydrogen_bonds_accepted": 0, "angle_from_the_leaving_atom": 92}, {"atoms": "Ti2–F9", "group": "F", "length_ang": 1.852, "bond_order": 0.71, "charge": -0.54, "hydrogen_bonds_accepted": 0, "angle_from_the_leaving_atom": 162}, {"atoms": "Ti2–O12", "group": "OH₂", "length_ang": 2.194, "bond_order": 0.28, "charge": -0.71, "hydrogen_bonds_accepted": 0, "angle_from_the_leaving_atom": 82}]}, {"point": "saddle 2", "what": "Between the two ends of its descents, H28 moves from O11 to O7.", "unstable_mode_per_cm": "538i", "that_mode_mostly_changes": ["O7–H28", "O11–H28"], "free_energy_at_25_C_kJ_per_mol": {"ωB97M-V": -31.3, "PBE0-D3(BJ)": -16.2, "r²SCAN-D4": -26.2, "LC-ωPBE-D3(BJ)": -26.7, "ωB97M-V in C-PCM": -29.8}, "energy_without_thermal_terms_by_ωB97M-V_kJ_per_mol": -116.3, "note": "By ωB97M-V, with the thermal terms, it lies under a neighbouring minimum, and so is no barrier from that side.", "centre": "Ti2", "centre's_charge": 1.52, "centre's_neighbours": [{"atoms": "Ti2–O7", "group": "O(Si), which leaves", "length_ang": 2.024, "bond_order": 0.46, "charge": -0.9, "hydrogen_bonds_accepted": 1}, {"atoms": "Ti2–O1", "group": "OH₂", "length_ang": 2.173, "bond_order": 0.3, "charge": -0.71, "hydrogen_bonds_accepted": 0, "angle_from_the_leaving_atom": 81}, {"atoms": "Ti2–O3", "group": "O(Si)", "length_ang": 1.814, "bond_order": 0.96, "charge": -0.84, "hydrogen_bonds_accepted": 0, "angle_from_the_leaving_atom": 90}, {"atoms": "Ti2–O5", "group": "O(Si)", "length_ang": 1.808, "bond_order": 0.99, "charge": -0.83, "hydrogen_bonds_accepted": 0, "angle_from_the_leaving_atom": 94}, {"atoms": "Ti2–F9", "group": "F", "length_ang": 1.836, "bond_order": 0.74, "charge": -0.52, "hydrogen_bonds_accepted": 0, "angle_from_the_leaving_atom": 163}, {"atoms": "Ti2–O12", "group": "OH₂", "length_ang": 2.168, "bond_order": 0.3, "charge": -0.71, "hydrogen_bonds_accepted": 0, "angle_from_the_leaving_atom": 87}], "other_changing_bonds": [{"atoms": "O7–H28", "length_ang": 1.211, "bond_order": 0.41}, {"atoms": "O11–H28", "length_ang": 1.201, "bond_order": 0.42}], "other_imaginary_modes_counted_as_real_per_cm": ["17i"]}, {"point": "intermediate 2", "what": "an intermediate with the bond whole, and a new group other than water on the metal", "molecules": "Si₃TiH₁₄O₅F⁺ + 3 H₂O", "free_energy_at_25_C_kJ_per_mol": {"ωB97M-V": -35.4, "PBE0-D3(BJ)": -16.2, "r²SCAN-D4": -23.5, "LC-ωPBE-D3(BJ)": -29.1, "ωB97M-V in C-PCM": -36.5}, "energy_without_thermal_terms_by_ωB97M-V_kJ_per_mol": -127.1, "note": "It's the same molecule as intermediate 3, but for its conformer and any protons away from the centre, with a like group named as the one that leaves. So no saddle need be crossed between them.", "centre": "Ti2", "centre's_charge": 1.53, "centre's_neighbours": [{"atoms": "Ti2–O7", "group": "OH(Si), which leaves", "length_ang": 2.113, "bond_order": 0.34, "charge": -0.84, "hydrogen_bonds_accepted": 0}, {"atoms": "Ti2–O1", "group": "OH₂", "length_ang": 2.142, "bond_order": 0.33, "charge": -0.72, "hydrogen_bonds_accepted": 0, "angle_from_the_leaving_atom": 80}, {"atoms": "Ti2–O3", "group": "O(Si)", "length_ang": 1.81, "bond_order": 0.97, "charge": -0.84, "hydrogen_bonds_accepted": 0, "angle_from_the_leaving_atom": 86}, {"atoms": "Ti2–O5", "group": "O(Si)", "length_ang": 1.804, "bond_order": 1.01, "charge": -0.83, "hydrogen_bonds_accepted": 0, "angle_from_the_leaving_atom": 92}, {"atoms": "Ti2–F9", "group": "F", "length_ang": 1.817, "bond_order": 0.79, "charge": -0.5, "hydrogen_bonds_accepted": 0, "angle_from_the_leaving_atom": 166}, {"atoms": "Ti2–O12", "group": "OH₂", "length_ang": 2.139, "bond_order": 0.33, "charge": -0.7, "hydrogen_bonds_accepted": 0, "angle_from_the_leaving_atom": 85}]}, {"point": "saddle 3", "what": "Between the two ends of its descents, Ti2–O7 breaks.", "unstable_mode_per_cm": "61i", "that_mode_mostly_changes": ["Ti2–O7"], "free_energy_at_25_C_kJ_per_mol": {"ωB97M-V": 2.1, "PBE0-D3(BJ)": 14.2, "r²SCAN-D4": 7.9, "LC-ωPBE-D3(BJ)": 7.1, "ωB97M-V in C-PCM": 0.7}, "energy_without_thermal_terms_by_ωB97M-V_kJ_per_mol": -84.3, "centre": "Ti2", "centre's_charge": 1.56, "centre's_neighbours": [{"atoms": "Ti2–O7", "group": "OH(Si), which leaves", "length_ang": 3.43, "bond_order": 0, "charge": -0.89, "hydrogen_bonds_accepted": 1}, {"atoms": "Ti2–O1", "group": "OH₂", "length_ang": 2.088, "bond_order": 0.39, "charge": -0.7, "hydrogen_bonds_accepted": 0, "angle_from_the_leaving_atom": 72}, {"atoms": "Ti2–O3", "group": "O(Si)", "length_ang": 1.781, "bond_order": 1.06, "charge": -0.82, "hydrogen_bonds_accepted": 0, "angle_from_the_leaving_atom": 75}, {"atoms": "Ti2–O5", "group": "O(Si)", "length_ang": 1.774, "bond_order": 1.1, "charge": -0.81, "hydrogen_bonds_accepted": 0, "angle_from_the_leaving_atom": 169}, {"atoms": "Ti2–F9", "group": "F", "length_ang": 1.826, "bond_order": 0.75, "charge": -0.52, "hydrogen_bonds_accepted": 0, "angle_from_the_leaving_atom": 87}, {"atoms": "Ti2–O12", "group": "OH₂", "length_ang": 2.037, "bond_order": 0.45, "charge": -0.71, "hydrogen_bonds_accepted": 0, "angle_from_the_leaving_atom": 69}]}, {"point": "the products' complex", "molecules": "Si₂TiH₁₂O₅F⁺ + SiH₄O + 2 H₂O", "free_energy_at_25_C_kJ_per_mol": {"ωB97M-V": -37.0, "PBE0-D3(BJ)": -17.5, "r²SCAN-D4": -24.3, "LC-ωPBE-D3(BJ)": -28.6, "ωB97M-V in C-PCM": -43.2}, "energy_without_thermal_terms_by_ωB97M-V_kJ_per_mol": -122.6, "centre": "Ti2", "centre's_charge": 1.53, "centre's_neighbours": [{"atoms": "Ti2–O7", "group": "OH(Si), which leaves", "length_ang": 4.042, "bond_order": 0, "charge": -0.89, "hydrogen_bonds_accepted": 1}, {"atoms": "Ti2–O1", "group": "OH₂", "length_ang": 2.17, "bond_order": 0.3, "charge": -0.72, "hydrogen_bonds_accepted": 0}, {"atoms": "Ti2–O3", "group": "O(Si)", "length_ang": 1.797, "bond_order": 1.03, "charge": -0.82, "hydrogen_bonds_accepted": 0}, {"atoms": "Ti2–O5", "group": "O(Si)", "length_ang": 1.812, "bond_order": 0.99, "charge": -0.84, "hydrogen_bonds_accepted": 0}, {"atoms": "Ti2–F9", "group": "F", "length_ang": 1.819, "bond_order": 0.78, "charge": -0.5, "hydrogen_bonds_accepted": 0}, {"atoms": "Ti2–O12", "group": "OH₂", "length_ang": 2.115, "bond_order": 0.36, "charge": -0.72, "hydrogen_bonds_accepted": 0}, {"atoms": "Ti2–O13", "group": "OH₂", "length_ang": 2.139, "bond_order": 0.33, "charge": -0.71, "hydrogen_bonds_accepted": 0}], "imaginary_modes_counted_as_real_per_cm": ["20i"]}], "barrier": {"at_25_C_kJ_per_mol": {"ωB97M-V": 37.5, "PBE0-D3(BJ)": 30.4, "r²SCAN-D4": 31.4, "LC-ωPBE-D3(BJ)": 36.3, "ωB97M-V in C-PCM": 37.2}, "range_over_the_methods_kJ_per_mol": 7.1, "that_range_as_percent_of_ωB97M-V's_barrier": 19, "by_ωB97M-V_it_runs": "from intermediate 2 to saddle 3", "its_parts_by_ωB97M-V_kJ_per_mol": {"energy_in_a_vacuum": 27.5, "the_continuum": 15.2, "zero_point_energy": -4.1, "thermal_enthalpy": -0.7, "minus_T_times_entropy": -0.5}, "the_same_rise_by_the_structures'_B3LYP-D4_kJ_per_mol": 21.0}, "rates": [{"celsius": 25, "barrier_by_ωB97M-V_kJ_per_mol": 37.5, "log10_of_the_rate_per_second_with_1_mol_per_L_of_etchant_with_its_parts_together": {"ωB97M-V": 6.2, "PBE0-D3(BJ)": 7.5, "r²SCAN-D4": 7.3, "LC-ωPBE-D3(BJ)": 6.4, "ωB97M-V in C-PCM": 6.3}}, {"celsius": 80, "barrier_by_ωB97M-V_kJ_per_mol": 38.0, "log10_of_the_rate_per_second_with_1_mol_per_L_of_etchant_with_its_parts_together": {"ωB97M-V": 7.2, "PBE0-D3(BJ)": 7.8, "r²SCAN-D4": 8.2, "LC-ωPBE-D3(BJ)": 7.4, "ωB97M-V in C-PCM": 7.3}}], "other_minima": [{"point": "intermediate 3", "what": "an intermediate with the bond whole, and a new group other than water on the metal", "molecules": "Si₃TiH₁₄O₅F⁺ + 3 H₂O", "free_energy_at_25_C_kJ_per_mol": {"ωB97M-V": -33.9, "PBE0-D3(BJ)": -14.5, "r²SCAN-D4": -21.7, "LC-ωPBE-D3(BJ)": -27.8, "ωB97M-V in C-PCM": -34.3}, "energy_without_thermal_terms_by_ωB97M-V_kJ_per_mol": -127.9, "note": "It's the same molecule as intermediate 2, but for its conformer and any protons away from the centre, with a like group named as the one that leaves. So no saddle need be crossed between them.", "centre": "Ti2", "centre's_charge": 1.53, "centre's_neighbours": [{"atoms": "Ti2–O7", "group": "O(Si), which leaves", "length_ang": 1.814, "bond_order": 0.96, "charge": -0.84, "hydrogen_bonds_accepted": 0}, {"atoms": "Ti2–O1", "group": "OH₂", "length_ang": 2.141, "bond_order": 0.33, "charge": -0.7, "hydrogen_bonds_accepted": 0, "angle_from_the_leaving_atom": 170}, {"atoms": "Ti2–O3", "group": "O(Si)", "length_ang": 1.803, "bond_order": 1.01, "charge": -0.83, "hydrogen_bonds_accepted": 0, "angle_from_the_leaving_atom": 99}, {"atoms": "Ti2–O5", "group": "OH(Si)", "length_ang": 2.113, "bond_order": 0.34, "charge": -0.84, "hydrogen_bonds_accepted": 0, "angle_from_the_leaving_atom": 86}, {"atoms": "Ti2–F9", "group": "F", "length_ang": 1.817, "bond_order": 0.79, "charge": -0.5, "hydrogen_bonds_accepted": 0, "angle_from_the_leaving_atom": 98}, {"atoms": "Ti2–O12", "group": "OH₂", "length_ang": 2.136, "bond_order": 0.33, "charge": -0.72, "hydrogen_bonds_accepted": 0, "angle_from_the_leaving_atom": 92}]}], "net_reaction": {"about": "That bond's reaction with the neutral reagent, between separate molecules in the continuum with no explicit water, each at 1 mol/L but for water, which is pure. Against eight measured equilibria, ωB97M-V's net reactions are 28 kJ/mol (109%) too favourable for the four in which HF replaces a borate's OH, and 6 (47%) off on average for the rest. Against the NBS tables (Wagman et al., J. Phys. Chem. Ref. Data 11, Suppl. 2, 1982), ωB97M-V in SMD hydrates a lone HF 14 kJ/mol (43%) too weakly, and a water 4 kJ/mol (16%) too strongly, which by itself makes the side with HF too high.", "smiles": "F + [OH][Ti]([O][SiH3])([O][SiH3])[O][SiH3] >> O[SiH3] + [OH][Ti]([F])([O][SiH3])[O][SiH3]", "free_energy_at_25_C_kJ_per_mol": {"ωB97M-V": -30.3, "PBE0-D3(BJ)": -27.1, "r²SCAN-D4": -32.3, "LC-ωPBE-D3(BJ)": -30.6, "CCSD(T)": -24.0, "ωB97M-V in C-PCM": -25.7}, "energy_without_thermal_terms_by_ωB97M-V_kJ_per_mol": -28.5}, "other_saddles_or_held_points": {"about": "These are the structures' own B3LYP-D4 energies, with no thermal terms, above the reactants' complex. None is on the paths above.", "list": [{"between": ["intermediate 3", "intermediate 1"], "is_a_saddle": true, "energy_kJ_per_mol": -14.0, "changing_bonds_ang": ["O–H 1.22", "O–H 1.20"]}, {"between": ["intermediate 3", "an intermediate with the bond whole, and a new group other than water on the metal"], "is_a_saddle": true, "energy_kJ_per_mol": 16.4, "changing_bonds_ang": ["O–H 1.20", "O–H 1.21"]}, {"between": ["the products' complex", "an intermediate with the bond whole, and a new group other than water on the metal"], "is_a_saddle": true, "energy_kJ_per_mol": 22.3, "changing_bonds_ang": ["Ti–O 3.27"]}, {"between": ["intermediate 2", "an intermediate with the bond whole, and a new group other than water on the metal"], "is_a_saddle": true, "energy_kJ_per_mol": 23.4, "changing_bonds_ang": ["O–H 1.24", "O–H 1.18"]}, {"between": ["intermediate 2", "an intermediate with the bond whole, and a new group other than water on the metal"], "is_a_saddle": true, "energy_kJ_per_mol": 41.6, "changing_bonds_ang": ["Ti–F 2.12", "O–H 1.80", "F–H 1.23", "O–H 1.13"]}]}, "starts_in_the_search": 9827, "series": ["M(OSiH₃)₂(OH)–OSiH₃, in which what changes is the element M", "Ti(OSiH₃)₂(OH)–OSiH₃ with each etchant"], "structures_ang": {"the separate cluster": ["O 1.269 -1.423 2.219", "Ti 0.492 -0.618 0.782", "O -1.179 -0.075 1.178", "Si -2.641 0.679 1.158", "O 1.432 0.839 0.281", "Si 1.769 2.335 -0.317", "O 0.451 -1.814 -0.571", "Si 0.223 -2.368 -2.105", "H 1.344 -1.009 3.094", "H -2.449 2.135 0.949", "H -3.471 0.128 0.058", "H -3.324 0.451 2.455", "H 2.360 2.204 -1.671", "H 2.735 3.013 0.581", "H 0.523 3.136 -0.398", "H -1.205 -2.221 -2.484", "H 1.065 -1.593 -3.049", "H 0.605 -3.800 -2.161"], "the reactants' complex": ["O -0.228 0.024 3.381", "Ti 0.084 0.079 -0.818", "O 0.991 1.491 -1.517", "Si 1.924 2.221 -2.654", "O 0.443 -1.153 -2.103", "Si 1.557 -2.188 -2.735", "O -1.641 0.505 -1.202", "Si -2.928 1.455 -0.815", "F 1.730 -1.294 2.780", "O -0.103 1.304 0.972", "O -0.654 -1.465 0.453", "O 1.934 -0.545 0.170", "O -2.466 -1.093 2.416", "H -0.247 0.444 4.256", "H 1.357 3.555 -2.971", "H 1.957 1.394 -3.887", "H 3.305 2.386 -2.137", "H 2.868 -1.507 -2.880", "H 1.086 -2.636 -4.069", "H 1.712 -3.367 -1.848", "H -4.004 1.220 -1.809", "H -2.538 2.886 -0.842", "H -3.432 1.110 0.538", "H -0.062 -2.155 0.790", "H -0.131 0.906 1.876", "H 0.920 -0.784 3.085", "H 0.538 2.031 1.011", "H -1.354 -1.321 1.143", "H -2.904 -1.887 2.764", "H 1.901 -0.815 1.117", "H 2.667 0.086 0.094", "H -1.103 -0.420 3.235", "H -3.179 -0.467 2.205"], "saddle 1": ["O -0.712 1.292 0.294", "Ti -0.423 -0.745 0.181", "O -2.003 -1.318 0.809", "Si -3.068 -1.765 1.991", "O 0.559 -0.666 1.694", "Si 1.935 -0.771 2.594", "O 0.305 -2.217 -0.600", "Si 1.446 -2.933 -1.549", "F 1.672 0.196 -0.854", "O 0.453 2.728 2.180", "O 0.808 1.129 -2.898", "O -1.313 -0.359 -1.794", "O -0.761 3.015 -1.816", "H -0.779 1.896 -0.489", "H -4.267 -0.897 1.910", "H -3.459 -3.180 1.779", "H -2.424 -1.615 3.318", "H 2.750 0.456 2.411", "H 2.720 -1.956 2.166", "H 1.565 -0.909 4.024", "H 1.097 -4.368 -1.696", "H 2.786 -2.819 -0.924", "H 1.471 -2.297 -2.889", "H 1.417 1.334 -3.625", "H 1.419 2.631 2.182", "H -0.255 1.801 1.026", "H 0.179 2.464 3.074", "H 1.384 0.616 -1.742", "H 0.322 1.960 -2.656", "H -0.700 -0.013 -2.475", "H -2.070 0.250 -1.792", "H -0.436 3.900 -1.585", "H -1.618 3.160 -2.250"], "intermediate 1": ["O 0.933 -1.568 0.787", "Ti -0.918 -0.904 -0.151", "O -1.616 -0.786 1.520", "Si -1.717 -0.081 3.003", "O -2.344 -0.378 -1.148", "Si -3.222 -0.221 -2.528", "O -0.161 0.916 -0.135", "Si -1.029 2.313 -0.307", "F -1.149 -2.717 -0.453", "O 3.006 -0.539 -1.709", "O 2.296 1.201 0.105", "O 0.310 -1.066 -1.961", "O 2.311 0.089 2.488", "H 1.630 -1.894 0.197", "H -3.094 0.428 3.214", "H -1.395 -1.083 4.049", "H -0.754 1.047 3.091", "H -4.305 0.768 -2.306", "H -3.818 -1.532 -2.888", "H -2.354 0.242 -3.639", "H -2.198 2.321 0.607", "H -0.137 3.449 0.034", "H -1.508 2.478 -1.702", "H 2.480 0.856 1.029", "H 3.479 -0.200 -2.487", "H 3.100 -0.246 2.945", "H 3.516 -1.310 -1.410", "H 1.246 1.089 -0.009", "H 2.696 0.550 -0.555", "H 0.241 -1.932 -2.393", "H 1.277 -0.868 -1.907", "H 1.810 0.590 3.153", "H 1.387 -1.011 1.464"], "saddle 2": ["O 0.942 -1.397 1.724", "Ti -0.638 -1.067 0.269", "O -1.866 -0.720 1.559", "Si -3.368 -0.698 2.230", "O -1.635 -0.713 -1.197", "Si -2.268 0.342 -2.293", "O 0.051 0.829 0.432", "Si -0.710 2.048 1.276", "F -0.780 -2.897 0.330", "O 1.714 0.478 -2.926", "O 2.232 1.384 -0.434", "O 0.995 -1.417 -1.113", "O 3.430 -0.471 1.092", "H 1.052 -2.322 1.995", "H -3.439 0.397 3.227", "H -4.384 -0.474 1.172", "H -3.626 -1.997 2.900", "H -3.554 0.876 -1.784", "H -2.498 -0.371 -3.573", "H -1.318 1.462 -2.511", "H 0.028 3.301 0.983", "H -2.113 2.181 0.819", "H -0.678 1.787 2.733", "H 2.824 0.732 0.029", "H 1.043 1.002 -3.393", "H 3.982 -1.154 0.674", "H 2.374 0.238 -3.595", "H 1.140 1.105 -0.020", "H 2.214 1.139 -1.394", "H 1.182 -0.768 -1.837", "H 1.857 -1.656 -0.739", "H 3.963 -0.126 1.826", "H 1.854 -1.054 1.537"], "intermediate 2": ["O 0.756 -1.864 1.504", "Ti -0.792 -1.102 0.235", "O -1.785 -0.563 1.649", "Si -3.179 -0.224 2.461", "O -1.731 -0.339 -1.103", "Si -2.339 0.999 -1.853", "O 0.330 0.659 0.555", "Si 0.140 1.738 1.837", "F -1.384 -2.817 0.132", "O 3.179 -0.967 0.973", "O 2.456 1.010 -0.875", "O 0.678 -1.558 -1.252", "O 1.330 0.159 -3.218", "H 1.699 -1.556 1.332", "H -4.093 0.539 1.574", "H -3.826 -1.494 2.872", "H -2.856 0.585 3.661", "H -1.424 1.411 -2.946", "H -2.468 2.106 -0.875", "H -3.668 0.665 -2.418", "H -1.205 2.344 1.763", "H 0.328 1.030 3.119", "H 1.186 2.769 1.653", "H 2.194 0.824 -1.807", "H 3.786 -1.640 0.628", "H 1.822 -0.207 -3.971", "H 3.079 -0.307 0.252", "H 1.143 0.814 -0.037", "H 2.834 1.903 -0.862", "H 0.829 -0.952 -2.024", "H 1.555 -1.858 -0.966", "H 0.637 0.719 -3.604", "H 0.788 -2.828 1.610"], "saddle 3": ["O 0.096 2.190 -0.169", "Ti 1.321 0.500 -0.131", "O 1.569 -1.155 0.477", "Si 1.760 -2.719 0.975", "O 2.522 0.768 -1.409", "Si 3.642 0.270 -2.532", "O -1.415 -0.146 1.834", "Si -1.062 0.113 3.433", "F 2.043 1.361 1.309", "O -2.297 1.013 -2.450", "O -1.435 -2.147 0.003", "O -0.216 -0.224 -1.254", "O -2.461 1.736 0.170", "H 0.400 2.925 0.389", "H 3.157 -2.886 1.443", "H 0.824 -3.005 2.085", "H 1.503 -3.632 -0.163", "H 4.800 1.191 -2.474", "H 3.013 0.316 -3.872", "H 4.064 -1.113 -2.209", "H -2.291 0.075 4.266", "H -0.401 1.428 3.615", "H -0.152 -0.980 3.837", "H -2.340 -2.325 -0.297", "H -2.153 1.748 -3.067", "H -0.897 2.103 -0.026", "H -2.862 0.383 -2.927", "H -1.529 -1.563 0.794", "H -1.871 0.551 1.303", "H -0.895 0.316 -1.738", "H -0.703 -1.022 -0.866", "H -2.662 1.487 -0.763", "H -3.075 2.444 0.416"], "the products' complex": ["O -2.506 -0.122 -1.453", "Ti -1.258 0.770 0.082", "O 0.098 1.193 1.182", "Si 1.386 2.065 1.732", "O -1.542 2.355 -0.750", "Si -1.107 3.371 -1.975", "O 1.472 -2.014 1.147", "Si 2.084 -2.098 2.690", "F -2.688 0.837 1.205", "O -2.650 -2.765 -0.959", "O 2.632 -0.615 -0.831", "O -1.022 -1.259 0.627", "O 0.178 0.319 -1.436", "H -3.335 0.341 -1.653", "H 1.353 2.088 3.213", "H 1.298 3.449 1.204", "H 2.645 1.433 1.268", "H -1.390 2.731 -3.283", "H -1.898 4.619 -1.854", "H 0.339 3.689 -1.882", "H 1.129 -2.924 3.461", "H 3.427 -2.729 2.683", "H 2.189 -0.747 3.296", "H 3.078 -1.120 -1.530", "H -0.146 -0.179 -2.203", "H -2.710 -1.090 -1.393", "H -2.325 -3.399 -1.620", "H 3.261 0.075 -0.562", "H 1.986 -1.531 0.448", "H -0.098 -1.585 0.807", "H -1.513 -1.960 0.138", "H -3.447 -3.169 -0.578", "H 1.082 -0.031 -1.218"], "intermediate 3": ["O 1.251 -1.633 0.585", "Ti -0.724 -0.858 0.877", "O 0.025 0.268 2.069", "Si 0.596 1.763 2.474", "O -0.266 0.446 -0.722", "Si -1.358 1.436 -1.541", "O -2.390 -0.142 0.807", "Si -3.621 0.702 1.509", "F -1.097 -2.293 1.928", "O 2.056 0.242 -1.835", "O 3.478 -0.123 0.473", "O -1.107 -2.138 -0.790", "O 0.725 -2.083 -2.680", "H 1.411 -2.265 -0.133", "H 0.170 2.077 3.858", "H 2.078 1.760 2.400", "H 0.056 2.778 1.537", "H -2.431 0.614 -2.135", "H -0.574 2.113 -2.598", "H -1.916 2.424 -0.596", "H -4.399 -0.209 2.384", "H -4.499 1.250 0.448", "H -3.058 1.812 2.318", "H 0.402 -1.990 -3.589", "H 2.723 0.194 -1.109", "H 2.061 -1.062 0.643", "H 2.315 0.981 -2.406", "H 3.571 0.627 1.084", "H 4.321 -0.602 0.517", "H -1.286 -3.069 -0.586", "H -0.450 -2.125 -1.554", "H 0.666 0.388 -1.127", "H 1.270 -1.282 -2.512"]}, "run_times": ["search by a learned potential (OrbMol-v2) plus a model of solvation (33 atoms): 914 s on 32 vCPUs (AMD EPYC).", "convergence of saddles, with the descents to their ends, by B3LYP-D4 in C-PCM water, in PySCF, 8 runs (33 atoms): 403 to 4,189 s each on 16 vCPUs (AMD EPYC, Intel Xeon).", "relaxation of the lowest candidates by B3LYP-D4 in C-PCM water, in PySCF, 6 runs (33 atoms): 350 to 1,114 s each on 16 vCPUs (AMD EPYC, Intel Xeon).", "search by a learned potential (OrbMol-v2) plus a model of solvation, 6 runs (14 to 33 atoms): 97 to 2,519 s each on 16 vCPUs (AMD EPYC, Intel Xeon).", "vibrations by B3LYP-D4 in C-PCM water, in PySCF, 8 runs (33 atoms): 1,097 to 2,278 s each on 32 vCPUs (AMD EPYC, Intel Xeon).", "def2-TZVPD single points in PySCF, in four functionals in SMD water, and in ωB97M-V also in C-PCM and a vacuum, 11 runs (33 atoms): 1,032 to 1,614 s each on 8 vCPUs (AMD EPYC, Intel Xeon).", "relaxation of the lowest candidates by B3LYP-D4 in C-PCM water, in PySCF, 2 runs (14 to 18 atoms): 323 to 382 s each on 8 vCPUs (AMD EPYC).", "vibrations by B3LYP-D4 in C-PCM water, in PySCF, 2 runs (14 to 18 atoms): 192 to 321 s each on 16 vCPUs (AMD EPYC).", "relaxation of the lowest candidates by B3LYP-D4 in C-PCM water, in PySCF, 7 runs (2 to 15 atoms): 12 to 165 s each on 4 vCPUs (AMD EPYC, Intel Xeon).", "vibrations by B3LYP-D4 in C-PCM water, in PySCF, 3 runs (2 to 15 atoms): 7 to 311 s each on 4 vCPUs (AMD EPYC).", "search by a learned potential (OrbMol-v2) plus a model of solvation, 2 runs (2 to 6 atoms): 11 to 18 s each on 4 vCPUs (AMD EPYC).", "def2-TZVPD single points in PySCF, in four functionals in SMD water, and in ωB97M-V also in C-PCM and a vacuum, 5 runs (2 to 18 atoms): 11 to 432 s each on 4 vCPUs (AMD EPYC)."]}